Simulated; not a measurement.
{"step": "NH3* → NH2* + H*", "face": "ε-TaN(10-11)", "about": "Part of a network of reactions for the thermal atomic layer deposition of TaN on itself. The slab was cut from the crystal at rev-vdW-DF2's lattice (a = 5.210, c = 2.913 Å), and is 9.2 Å thick, with its lowest 58% of atoms held and N outermost. In rev-vdW-DF2 it had the lowest surface energy of 12 endings with the film's own formula, of 4 low-index faces that aren't polar, each in its smallest cell. In rev-vdW-DF2's tests of this slab with Cl, CO and an adatom, a finer k-mesh than the energies' moved an energy of adsorption by up to 0.02 eV (0.7%), a wider cell (where the site was the same) by 0.006 eV (0.3%), and more held layers by 0.03 eV (1.1%), where the percentages are of those energies' mean size. Vibrations are taken on a rigid slab, so by the reduced mass the stretch of a bond to one of its N, other than H's, can be a quarter or more too low. The film is taken to be this form of the crystal, though it may grow in another, or be amorphous.", "method": "Plane-wave PAW DFT in our DFT code. rev-vdW-DF2 made the structures and vibrations, from starts that learned potentials proposed, and r²SCAN+rVV10, optB88-vdW and RPBE are single points on those structures. optB88-vdW is close kin to rev-vdW-DF2, so their agreement shows little, and RPBE has no dispersion, so it binds large fragments too weakly. A star marks what is adsorbed. Each fragment is alone in its cell on a clean face, where a film that grows is crowded and rough. Energies are electronic, with no zero-point energy unless they say so. The slab is Ta48N48, with its lowest 56 atoms held, in a cell of 1.12 nm² by 25 Å, with a dipole correction. Its k-mesh is 2×2 shifted for structures and 3×3 shifted for energies, which are extrapolated from a Gaussian smearing of 0.2 eV. Each energy had a search for lower electronic states. rev-vdW-DF2's also tested for a magnet, and the other methods have spin only where it found one. Wavenumbers are with the slab held still, so by the reduced mass the stretch of a bond to one of its atoms is too low, by up to about half where that atom is much the lighter. Reactants and products are each at their lowest found, and apart, from runs that aren't among those timed here. Free molecules and solids were relaxed in rev-vdW-DF2 too, in cells and meshes of their own, and each method has one cutoff for them and the slab. Atoms count as bonded within 1.22 times the sum of their covalent radii plus 0.1 Å, and hollows of different stacking aren't told apart.", "search": "The learned potential PET-MAD began 18 scans and 40 guesses with the bonds half made, and refined the lowest, which it also tried at 24 other places. Another learned potential climbed from 32 copies of the lowest tops. DFT tried 3 of the lowest paths, and a lower one may exist. Moves between sites and conformers are taken to be faster than the step. One calculator jumped between all these structures, which is the likely cause of any warning on its trajectory's energy.", "known_errors": ["Against 15 barriers of small molecules on Ru, Rh, Ir and NiAl, derived from measurements (three are those of functionals that match molecular beams, one of them RPBE), the mean absolute error was 0.41 eV (46% of the mean size) in rev-vdW-DF2, 0.50 (55%) in r²SCAN+rVV10, 0.35 (39%) in optB88-vdW and 0.16 (18%) in RPBE. On average rev-vdW-DF2 put the 7 from the gas 0.56 eV (77%) too low, the 5 splittings on the surface 0.29 eV (31%) too low and the 3 recombinations 0.28 eV (22%) too high. In rev-vdW-DF2, 29 differences between them of over 0.2 eV (0.87 on average) were 58% off, and 86% had the right sign. So rev-vdW-DF2 missed our pass mark (0.2 eV and 25%, with differences under 50% off and 85% right in sign). RPBE met it. Trends between faces are barely tested. No measured case had a halogen, a precursor or a large ligand, or was on Mo or a silicide.", "A random 162 steps were searched again on PET-MAD alone, about three times as hard and from another seed. In rev-vdW-DF2 its top was over 0.1 eV lower (about 14% of a typical barrier) in 24, and that much higher in 11. Only 10 of the lower ones were converged saddles that lead to the products, and those were at most 0.5 eV lower.", "As a test of the program alone, VASP made r²SCAN+rVV10 single points on the same structures for 1099 steps of smaller fragments without spin. Its barriers differed from our DFT code's by a mean 0.004 eV (0.6% of their mean size), and by at most 0.03."], "outcome": "The top is a saddle that was converged on DFT's forces, with a negative curvature along its mode. DFT relaxations from its two sides gave the structures before and after it. Those could stop at 0.05 eV/Å, so either may be a shelf and no true minimum.", "top_above_the_reactants_eV": {"rev-vdW-DF2": 0.82, "r²SCAN+rVV10": 0.83, "optB88-vdW": 0.85, "RPBE": 0.94, "range": "0.12 eV, 14% of their mean size (0.03 eV without RPBE)"}, "top_above_the_free_molecule_eV": {"rev-vdW-DF2": -0.87, "r²SCAN+rVV10": -1.01, "optB88-vdW": -0.87, "RPBE": -0.28, "range": "0.73 eV, 96% of their mean size (0.14 eV without RPBE)", "signs": "agree"}, "reaction_energy_eV": {"rev-vdW-DF2": -1.23, "r²SCAN+rVV10": -1.3, "optB88-vdW": -1.26, "RPBE": -1.04, "range": "0.26 eV, 22% of their mean size (0.07 eV without RPBE)", "signs": "agree"}, "rates": {"about": "By transition-state theory, at kT/h over the highest in free energy of the top and the two sides, with no tunnelling, diffusion or count of equivalent paths. Where two fragments meet, a constant is per site, and is to be multiplied by both coverages. The adsorbate's atoms vibrate harmonically on a rigid slab, with imaginary modes and those under 50 cm⁻¹ raised to that, which understates the entropy of what is loosely bound.", "°C": [200, 300, 400], "forward": {"rev-vdW-DF2_zero_point_change_to_the_top_eV": -0.16, "rev-vdW-DF2_prefactor_over_the_top_at_300_°C_per_s": "1.0e+12", "log10_rate_constant_per_s": {"rev-vdW-DF2": [5.1, 6.3, 7.1], "r²SCAN+rVV10": [4.9, 6.1, 7.0], "optB88-vdW": [4.7, 6.0, 6.9], "RPBE": [3.7, 5.2, 6.2], "range": [1.4, 1.1, 0.9], "range_without_RPBE": [0.4, 0.3, 0.2]}}, "backward": {"rev-vdW-DF2_zero_point_change_to_the_top_eV": -0.04, "rev-vdW-DF2_prefactor_over_the_top_at_300_°C_per_s": "1.1e+13", "log10_rate_constant_per_s": {"rev-vdW-DF2": [-8.3, -4.5, -1.8], "r²SCAN+rVV10": [-9.2, -5.3, -2.5], "optB88-vdW": [-9.0, -5.1, -2.3], "RPBE": [-7.6, -4.0, -1.4], "range": [1.6, 1.3, 1.1], "range_without_RPBE": [0.9, 0.8, 0.7]}}, "from_the_gas": {"about": "Of an ideal gas that is trapped at every collision, and then either leaves or takes this step, on 15 sites a nm².", "collisions_per_site_and_s_at_10_Pa": [20000.0, 18000.0, 16000.0], "log10_chance_per_collision": {"rev-vdW-DF2": [0.0, 0.0, 0.0], "r²SCAN+rVV10": [0.0, 0.0, 0.0], "optB88-vdW": [0.0, 0.0, 0.0], "RPBE": [-0.3, -0.7, -1.0], "range": [0.3, 0.7, 1.0], "range_without_RPBE": [0.0, 0.0, 0.0]}}}, "in_rev-vdW-DF2": {"apart": {"NH3*": "N to 1 Ta", "H*": "H to 2 Ta", "NH2*": "N to 2 Ta"}, "along_the_path": {"before": {"eV_against_the_top_on_the_structures_mesh": -0.82, "parting_N1–H3_Å": 1.03, "bonded": "N to 1 Ta"}, "top": {"eV_against_the_top_on_the_structures_mesh": 0.0, "parting_N1–H3_Å": 1.4, "bonded": "N to 1 Ta; H to 1 N"}, "after": {"eV_against_the_top_on_the_structures_mesh": -1.05, "parting_N1–H3_Å": 2.63, "bonded": "N to 2 Ta; H to 1 N"}}, "at_the_top": {"bonds_to_the_slab_Å": {"N1–Ta(s)": [2.22], "H3–N(s)": [1.3]}, "own_bonds_Å": {"N1–H2": 1.03, "N1–H4": 1.02}, "bader_charge_e": -0.06, "bader_charges_e": {"N1": -1.22, "H2": 0.35, "H3": 0.45, "H4": 0.35}, "work_function_eV": {"clean": 4.28, "with_it": 3.85}, "d_band_centre_of_the_bonded_atoms_when_clean_eV": 0.78, "largest_move_of_a_slab_atom_Å": 0.12, "wavenumbers_cm-1": "1426i 160 336 423 501 698 759 1256 1435 1505 3302 3416", "structure_Å": "N1 0.00 0.00 1.17; H2 -0.34 0.82 1.70; H3 -1.28 -0.40 0.75; H4 0.39 -0.66 1.86; Ta(s) 1.29 0.74 -0.47; N(s) -2.32 -0.79 0.07"}}, "notes": ["No barrier was sought between the gas and its adsorbed state."], "run_times": ["a search for a fragment's poses with the learned potential PET-MAD (100 atoms): 153 s on 16 vCPUs (Intel Xeon).", "a search for a step's saddles with the learned potential PET-MAD (100 atoms): 1,144 s on 16 vCPUs (Intel Xeon).", "rev-vdW-DF2 search for a saddle and its ends in our DFT code, with the learned potential PET-MAD choosing the steps (100 atoms): 957 s on 16 vCPUs (AMD EPYC).", "rev-vdW-DF2 relaxation of a slab in our DFT code (96 atoms): 72 s on 16 vCPUs (AMD EPYC).", "rev-vdW-DF2 single point on a slab in our DFT code, with a search for lower electronic states, 3 runs (96 to 100 atoms): 51 to 1,028 s each on 16 vCPUs (Intel Xeon).", "r²SCAN+rVV10 single point on a slab in our DFT code, with a search for lower electronic states, 2 runs (96 to 100 atoms): 316 to 514 s each on 16 vCPUs (AMD EPYC, Intel Xeon).", "optB88-vdW single point on a slab in our DFT code, with a search for lower electronic states, 2 runs (96 to 100 atoms): 78 to 93 s each on 16 vCPUs (AMD EPYC).", "RPBE single point on a slab in our DFT code, with a search for lower electronic states, 2 runs (96 to 100 atoms): 83 to 153 s each on 16 vCPUs (AMD EPYC, Intel Xeon).", "searches for saddles and their ends with a learned potential, and not DFT (100 atoms): 15 s on one shared H100.", "rev-vdW-DF2 force constants of an adsorbate by finite differences in our DFT code (100 atoms): 835 s on 16 vCPUs (AMD EPYC)."]}